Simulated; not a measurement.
{"formula": "LiYOTe", "space_group": "P4/nmm", "property": "electric field gradients and quadrupole couplings", "method": {"name": "r²SCAN", "program": "dft", "known_error": "In our tests on 74 crystals, 83 quadrupole couplings of various elements lay typically 10% from the measured ones, and within 25% four times in five, though small ones can be far off."}, "notes": ["The gradients are for atoms at rest. Vzz is the tensor's principal value of largest size. A coupling is the size of eQVzz/h, for the isotope's tabulated quadrupole moment Q (Stone, IAEA, INDC(NDS)-0833, 2021).", "Spin–orbit coupling is left out, which can move the gradients at and beside Te. In our tests it moved some heavy elements' by next to nothing, and Bi's in Bi₂Se₃ by over half.", "The remaining notes are on the crystal's structure and ground state.", "The gap in r²SCAN is typically 20 to 30% too narrow, by our tests.", "With spin–orbit coupling a gap in r²SCAN is usually too narrow, so it needn't be nearer the real one than the gap without."], "structure": {"origin_choice": 2, "cell": {"a": 4.038, "c": 9.525}, "sites": [["Li", "2a", 0.75, 0.25, 0], ["Y", "2c", 0.25, 0.25, 0.391], ["O", "2b", 0.75, 0.25, 0.5], ["Te", "2c", 0.25, 0.25, 0.8092]], "relaxed_in": "r²SCAN", "starting_structure": "a calculated one from the Open Quantum Materials Database"}, "values": {"sites": {"Li": {"Vzz_1e21_V_per_m2": -0.054, "asymmetry": 0.0, "Vzz_axis": "along c", "isotope": "7Li", "quadrupole_coupling_size_MHz": 0.052, "highest_NQR_line_MHz": 0.026}, "Y": {"Vzz_1e21_V_per_m2": 9.51, "asymmetry": 0.0}, "O": {"Vzz_1e21_V_per_m2": -0.05, "asymmetry": 0.0, "isotope": "17O", "quadrupole_coupling_size_MHz": 0.031, "highest_NQR_line_MHz": 0.009}, "Te": {"Vzz_1e21_V_per_m2": 3.62, "asymmetry": 0.0}}}, "ground_state": {"method": "r²SCAN", "program": "dft", "energy_above_hull_meV_per_atom": 45, "magnetic_order": "none"}, "run_times": {"this_property": ["r²SCAN single point with electric field gradients (8 atoms, 256 k-points): 7 s on 4 vCPUs (Intel Xeon)."]}}